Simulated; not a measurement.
{"formula": "ZrCl2", "space_group": "R3m", "property": "the formation energy and the cohesive energy", "method": {"name": "the RPA on formation and cohesion, starting from the crystal as relaxed in r²SCAN+rVV10", "program": "VASP 6.6.1", "as_run": ["VASP calculated the energy by the RPA, with exact exchange, on r²SCAN's orbitals, for the structure that r²SCAN+rVV10 relaxed, and moved no atom."], "by_quantity": ["formation energy: RPA; from hcp Zr", "cohesive energy: RPA"], "in_general": "Exact exchange plus correlation in the random-phase approximation (RPA), on r²SCAN's orbitals, for the relaxed crystal, its elements and most free atoms, without vibrations. It takes metals and magnets. In our tests it missed 41 measured formation enthalpies by 0.05 eV per atom on average, and r²SCAN by 0.07. Twelve light insulators' cohesive energies were 0.1 to 0.4 eV per atom below the measurements in Goldzak et al. (2022). VASP gives the exchange and correlation energies. In a second check, our DFT code repeats them for the crystal and most elements, but no free atom. Our own scripts combine and extrapolate runs with several cutoffs, k-meshes, boxes and frozen cores.", "caveats": ["The error is judged from the changes with the k-mesh and from tests against a second program. The cohesive energy's error also has an allowance for the free atoms, which is largest, and partly a guess, for an open d shell. Both errors leave out the RPA's own error.", "The RPA's orbitals, r²SCAN's and not PBEsol's, were chosen here partly because they matched measured energies and volumes slightly better, in tests that may have included this crystal."]}, "notes": ["VASP calculated the energy by the RPA, with exact exchange, on r²SCAN's orbitals, for the structure that r²SCAN+rVV10 relaxed, and moved no atom.", "The error is judged from the changes with the k-mesh and from tests against a second program. The cohesive energy's error also has an allowance for the free atoms, which is largest, and partly a guess, for an open d shell. Both errors leave out the RPA's own error. Between two forms of one formula the elements cancel, which usually leaves an error of 0.01 to 0.025 eV per atom. The calculations went as far as 125 k-points for ZrCl₂."], "values": {"formation_energy_by_the_RPA_in_eV_per_atom": "-1.87 (from hcp Zr)", "cohesive_energy_by_the_RPA_in_eV_per_atom": 4.63}, "structure": {"cell": {"a": 3.389, "c": 19.378}, "sites": [["Zr", "3a", 0, 0, 0], ["Cl", "3a", 0, 0, 0.245], ["Cl", "3a", 0, 0, 0.4217]], "relaxed_in": "r²SCAN+rVV10", "starting_structure": "a measured one from the Crystallography Open Database"}, "notes_on_the_results": {"notes": ["Formation energy by the RPA: −1.87 ± 0.03 eV per atom, from hcp Zr (space group P6_3/mmc) and Cl₂ molecules, whose energies were found beforehand. Solid Zr is as r²SCAN+rVV10 relaxed it.", "r²SCAN+rVV10 itself gives a formation energy of −2.040 eV per atom, from ω-Zr (space group P6/mmm, lower in r²SCAN+rVV10 than its usual form).", "Cohesive energy by the RPA: 4.63 ± 0.10 eV per atom, from free atoms, without zero-point motion. For comparison, it gives 5.9 ± 0.3 for hcp Zr and 1.16 for Cl₂ molecules, in eV per atom.", "r²SCAN+rVV10 itself gives a cohesive energy of 4.91 eV per atom. On the same structure as the RPA, exact exchange alone gives 2.7 eV per atom."], "on_the_method": {"uncertainty_of_the_calculation": {"formation energy": "0.03 eV per atom", "cohesive energy": "0.1 eV per atom"}}}, "run_times": {"this_calculation": ["Choice of k-meshes: 1 s on 4 vCPUs (AMD EPYC).", "VASP, r²SCAN ground state, 4 runs (3 atoms): from 12 s (4×4×4 k-mesh) to 34 s (864 k-points) on 16 vCPUs, summing to 75 s.", "VASP, RPA@r²SCAN total energy with its ground state (3 atoms, 3×3×3 k-mesh, 460 eV cutoff, all bands, 307 eV response cutoff): 5.0 min on 16 vCPUs (AMD EPYC).", "VASP, RPA@r²SCAN total energy at reduced cutoffs with its ground state, 2 runs (3 atoms, 380 eV cutoff, bands to 220 eV, 150 eV response cutoff): 58 s (3×3×3 k-mesh) and 2.2 min (4×4×4 k-mesh) on 16 vCPUs (Intel Xeon).", "VASP, RPA@r²SCAN total energy at reduced cutoffs with its ground state (3 atoms, 5×5×5 k-mesh, 380 eV cutoff, bands to 220 eV, 150 eV response cutoff): 5.8 min on 32 vCPUs (Intel Xeon).", "Together these used 5.6 vCPU-hours."]}}